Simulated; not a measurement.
{"formula": "CsRbMoSeS2", "space_group": "C2/m", "property": "Bader charges", "method": {"name": "r²SCAN+rVV10, with Bader's analysis of the density", "program": "our DFT code", "known_error": "In our tests on over 100 crystals, our DFT code's and VASP's mean charges of an element differed by 0.01 e in the median, and by about 0.3 e at most, in perchlorates, where our DFT code's match a calculation with all the electrons."}, "notes": ["Sites are numbered by element in the order of the structure's list, and are given only where an element's atoms differ by 0.05 e or more.", "A Bader charge is not an oxidation state: in a salt it's usually smaller, and in an alloy it also counts how the atoms share the space.", "Our own script averages the atoms' charges, and gives any maximum of the density on a bond between two like atoms of a non-metal or metalloid to those atoms.", "The remaining notes are on the crystal's structure and ground state.", "Without a U, the gap in r²SCAN+rVV10 of a compound with moments on an open d shell can be several times too narrow.", "r²SCAN+rVV10 can choose the wrong magnetic order, or give one to a crystal that really has none."], "values": {"mean_charges_e": {"Cs": 0.81, "Rb": 0.82, "Mo": 1.28, "Se": -0.95, "S": -0.98}, "charges_of_unlike_sites_e": {"S1": -0.93, "S2": -1.03}, "mean_basin_volumes_Å3": {"Cs": 39.0, "Rb": 28.9, "Mo": 16.8, "Se": 43.6, "S": 34.9}}, "structure": {"cell": {"a": 13.782, "b": 7.121, "c": 10.055, "beta": 126.44}, "sites": [["Cs", "4i", 0.2127, 0, 0.8276], ["Rb", "4i", 0.4221, 0, 0.6441], ["Mo", "4i", 0.1082, 0, 0.1652], ["Se", "4i", 0.1115, 0, 0.4037], ["S", "4g", 0, 0.2543, 0], ["S", "4i", 0.2965, 0, 0.2377]], "relaxed_in": "r²SCAN+rVV10", "starting_structure": "a calculated one from the Open Quantum Materials Database"}, "ground_state": {"method": "r²SCAN+rVV10", "program": "our DFT code", "energy_above_hull_meV_per_atom": 31, "magnetic_order": "antiferromagnetic"}, "notes_on_the_results": {"notes": ["The remaining notes are on the crystal's structure and ground state.", "The crystal's relaxation began in space group P-1 with 12 atoms in the primitive cell, and ended within 0.03 Å of the higher symmetry of space group C2/m."]}, "run_times": {"this_property": ["Our DFT code, r²SCAN+rVV10 single point with Bader charges (12 atoms, 108 k-points, spin-polarised): 77 s on 16 vCPUs (AMD EPYC)."]}}